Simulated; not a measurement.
{"title": "an adsorbed Ti atom taking F from the terrace, and leaving as TiF, on Ti(0001) with 1 F on the cell's terrace", "sort": "a metal adatom's uptake of a ligand, and its desorption", "process": "chemical etching, by neutral molecules or atoms in a vacuum, with no ions, light or solvent", "equation": "*Ti + *F → TiF(g)", "notation": "A star marks an atom or group that is bound to the metal, and (g) one molecule in the gas. The adatom is written with every ligand that touches it, whether or not that also touches the terrace.", "surface": "Ti(0001), with one Ti adatom as *Ti, and 1 further F on the terrace in each cell (0.8 per nm²). A learned potential relaxed 240 arrangements, and DFT 3 of the lowest that have just those ligands on the adatom, a further F near it and a whole terrace. The lowest that kept those ligands and the terrace in DFT is used, and another form may be lower.", "series": [{"series": "A metal's adatom takes a ligand from the terrace and desorbs (the element that it takes: F; the atoms of that element that it already has: 0; its other ligands, which are O atoms: 0; the atoms of that element on the cell's terrace: 1)", "what_changes": "the metal and its face", "here": "Ti on Ti(0001)"}, {"series": "A metal's adatom takes a ligand from the terrace and desorbs (the metal and its face: Ti on Ti(0001); the atoms of that element that it already has: 0; its other ligands, which are O atoms: 0; the atoms of that element on the cell's terrace: 1)", "what_changes": "the element that it takes", "here": "F"}, {"series": "A metal's adatom takes a ligand from the terrace and desorbs (the metal and its face: Ti on Ti(0001); the element that it takes: F; its other ligands, which are O atoms: 0; the atoms of that element on the cell's terrace: 1)", "what_changes": "the atoms of that element that it already has", "here": 0}], "method": {"slab": "The slab was cut from the bulk crystal, with 4 atomic layers. The lowest 2 are held at the bulk's places. For this record DFT relaxed all but the 32 held atoms of the slab's 66 (Ti₆₅F), in a periodic cell of 11.71 by 11.71 Å at 120° (1.19 nm²) that is 22.5 Å high.", "dft": "Plane-wave PAW DFT, with a cutoff of 570 eV (around which the plane waves fade out), a 3×3 mesh of k-points centred on Γ, Gaussian smearing of 0.2 eV and a dipole correction. Each gas is one molecule in a box, at the same cutoff. Structures were converged on r²SCAN+rVV10's own forces, to 0.03 eV/Å unless a doubt says otherwise, by our optimiser, in which a learned potential only chooses the next point. Each energy is then a single point with a search for lower electronic states, magnetic ones included. That search keeps the metal's magnetic order.", "search": "Paths were searched with the potential PET-MAD (PET-MAD-S 1.6, learned from r²SCAN without spin), with D3(BJ) added. From 2 choices of reacting atoms it relaxed 95 poses with the bonds half made, tried to climb from 2 of them to saddles, and drove the bonds from 10 other starts, and found 12 paths, repeats included. The choices were of these sorts: with F pulled along the terrace; with F pulled off the terrace. 4 of the lowest paths were then tried in DFT. The record gives the lowest, preferring those without side reactions. Each saddle has a negative curvature in DFT, and was followed down on both sides. A lower path, or another reaction altogether, may exist. Beside those counts, a second search from 22 new starts, with another learned potential, offered DFT one further path. The path leaves out a move of over 1 Å on the terrace. So a learned potential tried 263 hops, turns and uptakes, in search of a whole route, with any minima that the terrace's symmetry or an exchange of like atoms relates taken as one. DFT sized 3 routes, by a few steps of relaxation at new minima, and across the proposed modes of new saddles.", "zero_point_terms": "They are harmonic, from the vibrations of 5 atoms at and around the reacting bonds, with all the others held.", "warnings": "The optimiser's points go through the program's interface for dynamics, which can warn of a trajectory's energy whenever the search jumps to an unrelated structure. A real change of electronic state at a given structure shows against its single point, and is then listed as a doubt."}, "known_errors": ["This sort of step hasn't been checked against measurements. In a related check of 14 measured bonds of H, O, Cl and I atoms to metals, r²SCAN+rVV10 overbound by a mean 12% (28% in the four with a halogen), where RPBE erred by 5%.", "In 25 such steps whose site and path were searched again, from other seeds and harder, the barrier moved by a mean 0.09 eV (16%). It fell by 0.1 to 0.2 eV in four, and rose by 0.1 to 0.5 eV in six. ", "Energies are electronic ones, extrapolated to no smearing, with no zero-point, thermal or entropy terms and no spin–orbit coupling. They hold for this slab and coverage, and the slab's size wasn't varied for this case.", "The adatom stands for one that a step edge, an ion or earlier etching has supplied, and the cost of making it isn't included. Real metals often etch through a thicker reacted layer, or as dimers and trimers, which weren't calculated."], "doubts": ["The leaving molecule has an open shell, for which semilocal DFT without spin–orbit coupling is less sure. That bears only on the energies to the gas."], "reacting_bonds": {"mechanism_searched": "The adatom binds one more F, which may also stay bound to the terrace. The path ends at the adsorbed TiF, if that has a minimum, and the desorption is then given only as an energy.", "bonds_to_form": ["Ti65–F66"], "bonds_free_to_break_or_stay": ["Ti53–F66", "Ti57–F66", "Ti56–F66"]}, "outcome": "One saddle was found on the path. The step's largest rise is from the surface before the step to the products apart. The barrier counts from before a move of 2.9 Å to the path's start, whose own saddle wasn't located. At the path's end the new ligand is on 2 terrace atoms.", "values": [{"quantity": "barrier", "definition": "The energy of the saddle less that of the surface before the step.", "eV": {"r²SCAN+rVV10": 0.39, "rev-vdW-DF2": 0.47, "RPBE": 0.42}, "agreement": "The slab's 2 methods with dispersion span 0.08 eV, or 21% of r²SCAN+rVV10's value.", "zero_point_term_to_add_eV": {"r²SCAN+rVV10": -0.01}}, {"quantity": "reverse barrier", "definition": "The energy of the saddle less that of the path's end.", "eV": {"r²SCAN+rVV10": 0.07, "rev-vdW-DF2": 0.18, "RPBE": 0.16}, "agreement": "The slab's 2 methods with dispersion span 0.11 eV.", "zero_point_term_to_add_eV": {"r²SCAN+rVV10": 0.0}}, {"quantity": "largest rise", "definition": "Each method's own largest rise from one state to a later one, between the reactants and the products, among the states that it calculated. In r²SCAN+rVV10 it's from the surface before the step to the products apart.", "eV": {"r²SCAN+rVV10": 4.48, "rev-vdW-DF2": 4.79, "RPBE": 3.91}, "agreement": "The slab's 2 methods with dispersion span 0.31 eV, or 7% of r²SCAN+rVV10's value.", "zero_point_term_to_add_eV": {"r²SCAN+rVV10": -0.04}}, {"quantity": "reaction energy", "definition": "The energy of the products apart less that of the surface before the step. It's negative where the step releases energy. The surface after was relaxed from this path's end, and may not be in its lowest form.", "eV": {"r²SCAN+rVV10": 4.48, "rev-vdW-DF2": 4.79, "RPBE": 3.91}, "agreement": "The slab's 2 methods with dispersion agree on the sign, and span 0.31 eV, or 7% of r²SCAN+rVV10's value. RPBE, without dispersion, has the same sign as r²SCAN+rVV10.", "zero_point_term_to_add_eV": {"r²SCAN+rVV10": -0.04}}, {"quantity": "reaction energy before anything leaves", "definition": "The energy of the path's end less that of the surface before the step. The path's end may not be the adsorbed product's lowest form.", "eV": {"r²SCAN+rVV10": 0.32, "rev-vdW-DF2": 0.29, "RPBE": 0.26}, "zero_point_term_to_add_eV": {"r²SCAN+rVV10": -0.01}}, {"quantity": "desorption energy of what leaves", "definition": "The energy of the products apart less that of the path's end. It includes the surface's relaxation afterwards, and no barrier to it was searched for. The path's end may not be the adsorbed product's lowest form.", "eV": {"r²SCAN+rVV10": 4.15, "rev-vdW-DF2": 4.5, "RPBE": 3.65}, "agreement": "The slab's 2 methods with dispersion agree on the sign, and span 0.35 eV, or 8% of r²SCAN+rVV10's value. RPBE, without dispersion, has the same sign as r²SCAN+rVV10.", "zero_point_term_to_add_eV": {"r²SCAN+rVV10": -0.03}}], "rate_constants": {"about": "log₁₀ of rates in s⁻¹ over one saddle at one site, by harmonic transition-state theory. Each takes its method's energies, and r²SCAN+rVV10's quantum vibrations of the atoms that the zero-point terms cover, with those under 50 cm⁻¹ raised to that. The spread is that of the methods with dispersion. It isn't the whole error, since tunnelling, other paths, anharmonic motion and the other atoms' entropy are left out. None is given where a barrier is too low for the theory, or from a molecule that the method binds by under 3kT. They haven't been checked against measurements, and aren't rates of growth or etching.", "tables": [{"of": "From the surface before the step over the saddle. The products lie above this saddle, so the whole step can be far slower.", "rates": [{"celsius": 25, "log10_per_second": {"r²SCAN+rVV10": 6.1, "rev-vdW-DF2": 4.8, "RPBE": 5.5}, "spread_in_decades": 1.3}, {"celsius": 250, "log10_per_second": {"r²SCAN+rVV10": 8.9, "rev-vdW-DF2": 8.2, "RPBE": 8.6}, "spread_in_decades": 0.7}, {"celsius": 600, "log10_per_second": {"r²SCAN+rVV10": 10.4, "rev-vdW-DF2": 10.0, "RPBE": 10.2}, "spread_in_decades": 0.4}]}, {"of": "Backwards from the path's end over the saddle.", "rates": [{"celsius": 25, "log10_per_second": {"r²SCAN+rVV10": 11.4, "rev-vdW-DF2": 9.5, "RPBE": 9.8}, "spread_in_decades": 1.9}, {"celsius": 250, "log10_per_second": {"r²SCAN+rVV10": 11.9, "rev-vdW-DF2": 10.8, "RPBE": 11.0}, "spread_in_decades": 1.1}, {"celsius": 600, "log10_per_second": {"r²SCAN+rVV10": 12.1, "rev-vdW-DF2": 11.5, "RPBE": 11.6}, "spread_in_decades": 0.6}]}]}, "notes": ["A separate search found no form of the adsorbed product that lies more than 0.05 eV below the path's end in r²SCAN+rVV10.", "rev-vdW-DF2's values are less sure, since the program warned of the surface before the step, the saddle, the path's end and the surface after the step (unconfirmed state).", "In rev-vdW-DF2 the atoms' moments differ much from r²SCAN+rVV10's in the surface before the step, the saddle, the path's end and the surface after the step.", "In RPBE the atoms' moments differ much from r²SCAN+rVV10's in the surface before the step, the saddle, the path's end and the surface after the step."], "states": {"about": "All of these are r²SCAN+rVV10's, unless a key names another method. An atom's number is its place in the cell, and a bonded neighbour is any atom within about 1.3 times the sum of the covalent radii, which at a saddle can be a mere contact. Energies count from the surface before the step, with any arriving gas far away. An imaginary wavenumber is from DFT's curvature along a direction that the optimiser's model gave, so its size is a lower limit. Bader's charges are left out where their basins were doubtful, and on a slab with covalent bonds between like atoms, where their signs can mislead. Löwdin's are on another scale, and are too positive by the electrons that their orbitals miss, as their mean shows. Atoms' moments are Hirshfeld's. Where a molecule has no bound empty level, its LUMO is a state of its box. A d band's centre is taken from 10 eV below the Fermi level to 5 eV above. The dipole is the whole cell's, and is positive where its positive end is on top.", "in_order": [{"state": "the surface before the step", "is": "a minimum", "energy_eV": 0.0, "lengths_Å": {"Ti65–F66": 4.55, "Ti53–F66": 2.1, "Ti57–F66": 2.09, "Ti56–F66": 2.07}, "bonded_neighbours_Å": {"Ti53": "F66 2.10, 10 Ti at 2.81 to 3.39", "Ti56": "F66 2.07, 9 Ti at 2.78 to 3.02", "Ti57": "F66 2.09, 9 Ti at 2.78 to 3.03", "Ti65": "Ti54 2.30, Ti59 3.35, Ti55 3.37, Ti50 3.38, Ti53 3.39, Ti58 3.39", "F66": "Ti56 2.07, Ti57 2.09, Ti53 2.10"}, "loewdin_charges_e": {"Ti53": 0.36, "Ti56": 0.35, "Ti57": 0.33, "Ti65": 0.23, "F66": -0.5, "mean of all atoms": 0.17}, "moments_muB": {"cell": 6.56, "Ti53": -0.88, "Ti56": -1.04, "Ti57": -1.1, "Ti65": 1.56, "F66": -0.07}, "work_function_eV": 3.67, "d_band_centres_from_the_fermi_level_eV": {"Ti53": 0.98, "Ti56": 0.94, "Ti57": 0.95, "Ti65": 1.22}, "cell's_moment_by_method_muB": {"r²SCAN+rVV10": 6.6, "rev-vdW-DF2": 13.0, "RPBE": 7.9}, "dipole_e_Å": 0.28}, {"state": "the path's start", "is": "a minimum", "energy_eV": 0.02, "lengths_Å": {"Ti65–F66": 3.76, "Ti53–F66": 2.09, "Ti57–F66": 2.09, "Ti56–F66": 2.07}, "other_bonds_since_the_reactants": "Ti62–Ti65 and Ti63–Ti65 formed, and Ti50–Ti65, Ti54–Ti65 and Ti55–Ti65 parted"}, {"state": "the saddle", "is": "a saddle", "energy_eV": 0.39, "lengths_Å": {"Ti65–F66": 2.32, "Ti53–F66": 2.1, "Ti57–F66": 2.1, "Ti56–F66": 2.62}, "angles_deg": {"Ti53–F66–Ti65": 85, "Ti57–F66–Ti65": 85, "Ti56–F66–Ti65": 155}, "imaginary_wavenumber_per_cm": 114, "bonded_neighbours_Å": {"Ti53": "F66 2.10, 10 Ti at 2.78 to 3.01", "Ti56": "9 Ti at 2.81 to 2.97", "Ti57": "F66 2.10, 10 Ti at 2.78 to 3.01", "Ti65": "F66 2.32, Ti58 2.33, Ti57 2.98, Ti53 2.99, Ti62 3.37, Ti54 3.37", "F66": "Ti53 2.10, Ti57 2.10, Ti65 2.32"}, "loewdin_charges_e": {"Ti53": 0.32, "Ti56": 0.28, "Ti57": 0.32, "Ti65": 0.33, "F66": -0.54, "mean of all atoms": 0.17}, "moments_muB": {"cell": 6.38, "Ti53": -0.78, "Ti56": -1.29, "Ti57": -0.78, "Ti65": 1.54, "F66": -0.02}, "work_function_eV": 3.71, "dipole_e_Å": 0.25, "other_bonds_since_the_reactants": "Ti62–Ti65 formed, and Ti50–Ti65, Ti54–Ti65 and Ti55–Ti65 parted"}, {"state": "the path's end", "is": "a minimum", "energy_eV": 0.32, "lengths_Å": {"Ti65–F66": 2.05, "Ti53–F66": 2.15, "Ti57–F66": 2.15, "Ti56–F66": 3.44}, "bonded_neighbours_Å": {"Ti53": "F66 2.15, 10 Ti at 2.78 to 3.10", "Ti56": "9 Ti at 2.72 to 3.00", "Ti57": "F66 2.15, 10 Ti at 2.78 to 3.10", "Ti65": "F66 2.05, Ti58 2.30, Ti57 3.10, Ti53 3.10, Ti62 3.29, Ti54 3.29", "F66": "Ti65 2.05, Ti57 2.15, Ti53 2.15"}, "loewdin_charges_e": {"Ti53": 0.36, "Ti56": 0.18, "Ti57": 0.36, "Ti65": 0.38, "F66": -0.52, "mean of all atoms": 0.17}, "moments_muB": {"cell": 5.24, "Ti53": -1.08, "Ti56": -1.48, "Ti57": -1.08, "Ti65": 1.28, "F66": -0.04}, "work_function_eV": 3.79, "dipole_e_Å": 0.2, "other_bonds_since_the_reactants": "Ti57–Ti65 and Ti62–Ti65 formed, and Ti50–Ti65, Ti54–Ti65 and Ti55–Ti65 parted"}, {"state": "the surface after the step", "is": "a minimum", "bonded_neighbours_Å": {"Ti53": "9 Ti at 2.77 to 2.93", "Ti56": "9 Ti at 2.77 to 2.93", "Ti57": "9 Ti at 2.77 to 2.93"}, "loewdin_charges_e": {"Ti53": 0.2, "Ti56": 0.2, "Ti57": 0.2, "mean of all atoms": 0.18}, "moments_muB": {"cell": 0.58, "Ti53": -1.5, "Ti56": -1.5, "Ti57": -1.5}, "work_function_eV": 4.06, "cell's_moment_by_method_muB": {"r²SCAN+rVV10": 0.6, "rev-vdW-DF2": 13.9, "RPBE": 1.9}, "dipole_e_Å": 0.01}, {"state": "the leaving gas", "is": "a molecule of TiF", "lengths_Å": {"Ti65–F66": 1.8}, "bonded_neighbours_Å": {"Ti65": "F66 1.80", "F66": "Ti65 1.80"}, "bader_charges_e": {"Ti65": 0.72, "F66": -0.72}, "loewdin_charges_e": {"Ti65": 0.63, "F66": -0.52, "mean of all atoms": 0.06}, "moments_muB": {"molecule": 3.0, "Ti65": 2.98}, "homo_lumo_gap_eV": {"r²SCAN+rVV10": 1.72}}]}, "structures": {"about": "Positions in Å of the reacting groups and the atoms that hold them, with the vacuum along +z. The minima and saddles are r²SCAN+rVV10's. The slab is periodic in its plane, so two bonded atoms may be printed a cell apart.", "the path's start": "Ti53 4.42 0.91 13.08; Ti54 3.03 3.39 13.02; Ti56 5.85 -1.67 13.02; Ti57 7.29 0.91 13.09; Ti58 5.85 3.40 12.57; Ti59 4.43 5.83 13.02; Ti62 8.68 3.39 13.02; Ti63 7.28 5.83 13.02; Ti65 5.85 3.69 14.87; F66 5.86 -0.03 14.28", "the saddle": "Ti53 4.41 0.90 13.01; Ti54 3.03 3.35 13.02; Ti56 5.86 -1.69 13.07; Ti57 7.30 0.91 13.01; Ti58 5.86 3.41 12.53; Ti59 4.42 5.82 13.06; Ti62 8.68 3.35 13.02; Ti63 7.30 5.82 13.06; Ti65 5.86 2.82 14.79; F66 5.86 0.52 14.48", "the path's end": "Ti53 4.47 0.90 13.15; Ti54 3.06 3.38 13.02; Ti56 5.86 -1.75 12.90; Ti57 7.24 0.90 13.15; Ti58 5.86 3.46 12.46; Ti59 4.42 5.84 13.04; Ti62 8.65 3.38 13.02; Ti63 7.29 5.84 13.04; Ti65 5.86 3.17 14.74; F66 5.86 1.13 14.78"}, "notes_on_the_results": {"doubts": ["This slab's lowest state is magnetic in r²SCAN+rVV10, and more weakly so in RPBE, which wasn't checked against a measurement."]}, "run_times": ["search for an adatom's site with the learned potential PET-MAD and D3(BJ), 2 runs (66 atoms): 265 to 287 s each on 16 vCPUs (AMD EPYC).", "r²SCAN+rVV10 relaxation, with the learned potential PET-MAD choosing the steps, 9 runs (64 to 66 atoms): 517 to 3,482 s each on 32 vCPUs (AMD EPYC, Intel Xeon).", "r²SCAN+rVV10 single point, with a search for lower electronic states, 12 runs (64 to 66 atoms): 263 to 1,281 s each on 32 vCPUs (AMD EPYC, AMD EPYC 9755).", "r²SCAN+rVV10 relaxations of a molecule in the DFT code, from several shapes and spins (2 atoms): 536 s on 8 vCPUs (AMD EPYC).", "search for the step's paths with the learned potential PET-MAD and D3(BJ) (66 atoms): 802 s on 16 vCPUs (AMD EPYC).", "starts for a second search with the learned potential PET-MAD and D3(BJ) (66 atoms): 172 s on 8 vCPUs (AMD EPYC).", "searches for saddles and their ends with a learned potential, and not DFT, 6 runs (66 atoms): 25 to 63 s each on one shared H100.", "single points on a second search's paths with the learned potential PET-MAD and D3(BJ) (66 atoms): 26 s on 4 vCPUs (Intel Xeon).", "r²SCAN+rVV10 search for saddles and their ends in the DFT code, with the learned potential PET-MAD choosing the steps (66 atoms): 5,228 s on 32 vCPUs (Intel Xeon).", "r²SCAN+rVV10 relaxation of a molecule in the DFT code, with the learned potential PET-MAD choosing the steps, 2 runs (2 atoms): 343 to 448 s each on 8 vCPUs (Intel Xeon).", "r²SCAN+rVV10 single point of a molecule in the DFT code, with a search for lower electronic states, 2 runs (2 atoms): 330 to 339 s each on 8 vCPUs (Intel Xeon).", "rev-vdW-DF2 single point of a molecule in the DFT code, with a search for lower electronic states (2 atoms): 28 s on 8 vCPUs (AMD EPYC).", "RPBE single point of a molecule in the DFT code, with a search for lower electronic states (2 atoms): 31 s on 8 vCPUs (AMD EPYC).", "rev-vdW-DF2 single point, with a search for lower electronic states, 2 runs (66 atoms): 1,333 to 1,659 s each on 32 vCPUs (AMD EPYC, AMD EPYC 9755).", "RPBE single point, with a search for lower electronic states, 2 runs (66 atoms): 404 to 545 s each on 32 vCPUs (AMD EPYC 9755).", "rev-vdW-DF2 single points on 3 structures in the DFT code, with a search for lower electronic states (66 atoms): 2,839 s on 32 vCPUs (Intel Xeon).", "RPBE single points on 3 structures in the DFT code, with a search for lower electronic states (66 atoms): 1,404 s on 32 vCPUs (AMD EPYC 9755).", "r²SCAN+rVV10 force constants by finite differences in the DFT code, 4 runs (64 to 66 atoms): 1,498 to 7,267 s each on 32 vCPUs (AMD EPYC 9755, Intel Xeon).", "r²SCAN+rVV10 force constants by finite differences in the DFT code (2 atoms): 169 s on 8 vCPUs (Intel Xeon).", "relaxations with a learned potential, and not DFT (66 atoms): 1 s on one shared H100.", "r²SCAN+rVV10 rough relaxation of a proposed saddle across its mode in the DFT code, with the learned potential PET-MAD choosing the steps, 10 runs (66 atoms): 659 to 1,710 s each on 32 vCPUs (AMD EPYC 9755, Intel Xeon, Intel Xeon 6975P-C).", "r²SCAN+rVV10 rough relaxation of a proposed minimum in the DFT code, with the learned potential PET-MAD choosing the steps, 8 runs (66 atoms): 1,013 to 2,346 s each on 32 vCPUs (AMD EPYC 9755)."]}